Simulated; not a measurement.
{"formula": "Rb2KTlCl4", "space_group": "P2/m", "property": "refractive index and optical absorption", "method": {"name": "r²SCAN+rVV10 by independent particles, moved to HSE06's gap, without excitons, local fields, phonons or spin–orbit coupling", "program": "dft", "known_error": "In our tests on 54 crystals with direct gaps over 1.2 eV, it missed the refractive index measured below the gap by 3% on average, while Abbe numbers were about a quarter too high, and absorption near the edge was often only half the measured."}, "notes": ["If p, d or f levels of Tl form a band edge, spin–orbit coupling mixes them, which can shrink the spread between polarisations.", "The onsets share the error of HSE06's gap. In our tests on ten halides of Tl or Pb, HSE06 without spin–orbit coupling missed the measured gap by 0.3 eV on average, either way.", "In our tests on five halides of Tl or Pb, HSE06's gap with the coupling was 0.4 to 1.0 eV narrower than the measured one.", "Coordinates of k are in the reciprocal axes of the conventional cell.", "The remaining notes are on the crystal's structure and ground state.", "Without spin–orbit coupling, the gap in r²SCAN+rVV10 of a halide of Tl or Pb is typically about 10% too narrow.", "With spin–orbit coupling a gap in r²SCAN+rVV10 is usually too narrow, so it needn't be nearer the real one than the gap without."], "caution": "Some of these results are doubtful; see the notes after them.", "values": {"refractive_index_at_long_wavelengths": 1.68, "electronic_permittivity": 2.82, "refractive_index_at_589_nm": 1.71, "birefringence_at_long_wavelengths": 0.005, "birefringence_at_589_nm": 0.006, "abbe_number": 32, "onset_of_direct_absorption_at_1_per_μm_eV": 5.15, "onset_above_band_gap_eV": 0.12, "onset_of_direct_absorption_at_10_per_μm_eV": 5.62, "direct_absorption_at_589_nm_per_μm": 0, "efficiency_of_an_ideal_solar_cell_0.5_μm_thick_by_direct_absorption_percent": 0.0}, "structure": {"cell": {"a": 7.845, "b": 4.54, "c": 7.891, "beta": 109.41}, "sites": [["Rb", "1a", 0, 0, 0], ["Rb", "1f", 0, 0.5, 0.5], ["K", "1e", 0.5, 0.5, 0], ["Tl", "1g", 0.5, 0, 0.5], ["Cl", "2m", 0.2608, 0, 0.7577], ["Cl", "2n", 0.2576, 0.5, 0.2478]], "relaxed_in": "r²SCAN+rVV10", "starting_structure": "a calculated one from the Alexandria database"}, "ground_state": {"method": "r²SCAN+rVV10", "program": "dft", "energy_above_hull_meV_per_atom": 14, "magnetic_order": "none"}, "notes_on_the_results": {"notes": ["Every transition is moved up by 0.63 eV, which makes the least direct gap 5.10 eV, as in HSE06. The band gap in HSE06 is 5.03 eV, and without phonons nothing is absorbed between the two.", "The transition across r²SCAN+rVV10's least direct gap, at the zone-boundary point k = (0.5, 0, 0), is allowed: its Kane energy 2|p|²/m is 1.44 eV, as a mean over polarisations.", "Some polarisation reaches 1 per μm at 5.10 eV, and at 5.54 eV all of them do, a spread of 0.44 eV. The first polarisation lies nearly perpendicular to the bc plane and the last along b, 90° apart.", "Up to 12 eV, the mean ε₂, smoothed by 0.1 eV, has peaks of 2.2 at 6.1 eV, 4.0 at 7.2 eV, 2.4 at 8.4 eV and 2.7 at 9.9 eV.", "Spin–orbit coupling, which is left out, narrows the least direct gap by 0.24 eV, and may move the onsets by as much."]}, "run_times": {"this_property": ["HSE06 single point with band energies (8 atoms, 16 k-points, bands at 2 k-points): 10 s on 16 vCPUs (Intel Xeon).", "r²SCAN+rVV10 single point with independent-particle optics (8 atoms, 54 k-points, 81 bands, k·p interpolation between the k-points): 29 s on 4 vCPUs (Intel Xeon).", "r²SCAN+rVV10 single point with independent-particle optics (8 atoms, 54 k-points, 1 k-point for the optics, 23 empty bands): 17 s on 4 vCPUs (Intel Xeon).", "Together these used 5.7 vCPU-minutes."]}}